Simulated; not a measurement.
{"formula": "YCu5Al", "space_group": "Pnma", "property": "Bader charges", "method": {"name": "r²SCAN, with Bader's analysis of the density", "program": "our DFT code", "known_error": "In our tests on over 100 crystals, our DFT code's and VASP's mean charges of an element differed by 0.01 e in the median, and by about 0.3 e at most, in perchlorates, where our DFT code's match a calculation with all the electrons."}, "notes": ["Sites are numbered by element in the order of the structure's list, and are given only where an element's atoms differ by 0.05 e or more.", "A Bader charge is not an oxidation state: in a salt it's usually smaller, and in an alloy it also counts how the atoms share the space.", "Our own script averages the atoms' charges, and gives any maximum of the density on a bond between two like atoms of a non-metal or metalloid to those atoms.", "Electrons between the atoms, as in an electride, count as an atom's unless the density has a maximum there."], "values": {"mean_charges_e": {"Y": 1.7, "Cu": -0.55, "Al": 1.06}, "charges_of_unlike_sites_e": {"Cu1": -0.5, "Cu2": -0.47, "Cu3": -0.78, "Cu4": -0.51}, "mean_basin_volumes_Å3": {"Y": 14.6, "Cu": 14.9, "Al": 11.2}}, "structure": {"cell": {"a": 8.01, "b": 4.928, "c": 10.181}, "sites": [["Y", "4c", 0.2432, 0.25, 0.058], ["Cu", "4c", 0.0937, 0.25, 0.5159], ["Cu", "4c", 0.1825, 0.25, 0.7525], ["Cu", "4c", 0.4389, 0.25, 0.5921], ["Cu", "8d", 0.0658, 0.0054, 0.3065], ["Al", "4c", 0.3539, 0.25, 0.3562]], "relaxed_in": "r²SCAN", "starting_structure": "a calculated one from the Alexandria database"}, "ground_state": {"method": "r²SCAN", "program": "our DFT code", "energy_above_hull_meV_per_atom": 7, "magnetic_order": "none"}, "run_times": {"this_property": ["Our DFT code, r²SCAN single point with Bader charges (28 atoms, 240 k-points): 3.8 min on 16 vCPUs (Intel Xeon)."]}}